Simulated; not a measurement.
{"formula": "YF3", "space_group": "P-3c1", "property": "phonon spectrum", "method": {"name": "harmonic phonons by finite displacements in r²SCAN", "program": "The DFT code for the forces and phonopy 4.13 for the interpolation, with our own scripts for the force constants and sums", "known_error": "In our tests of r²SCAN on insulators without moments, the highest optical frequency at Γ, without any longitudinal shift, was typically 1.3% from the measured one (91 crystals) and the entropy at 298 K 1.2% (62), with nine in ten within about 6 and 4%, but one soft polar mode was 30% too low."}, "notes": ["The force constants are from frozen waves at 4 distinct wavevectors, on a superlattice that is at least 13 Å across.", "The LO–TO splitting is from Born charges and ε∞ found by perturbation theory with r²SCAN.", "The optical frequencies at Γ are without the shift of the longitudinal modes.", "The sums over the modes are given whether or not the crystal survives to each temperature, and leave out anharmonicity and thermal expansion.", "An instability between the calculated wavevectors could be missed, as could a weak one to a uniform strain.", "The Debye temperature is that of a Debye spectrum with the same mean frequency, and can lie far from the usual one, which rests on the sound waves.", "The dispersion's lines are in the reciprocal axes of the conventional cell, and run from Γ up to the wave that doubles the primitive cell. A point with * is interpolated, which is least sure for the lowest branches, and can make a real mode imaginary. At ζ = 0 the longitudinal modes have their shift for that direction.", "The remaining notes are on the crystal's structure and ground state.", "A real form can lie above another if it is made at high pressure or temperature. DFT can also misrank two forms, as r²SCAN puts rutile above anatase, and hcp Co above bcc.", "The gap of a halide in r²SCAN is typically 25 to 35% too narrow, by our tests."], "values": {"has_imaginary_modes": false, "highest_frequency_cm-1": 503, "optical_frequencies_at_gamma_cm-1": [25, 54, 91, 99, 99, 136, 136, 143, 143, 155, 158, 158, 168, 168, 172, 188, 188, 200, 200, 203, 203, 212, 212, 224, 224, 224, 228, 228, 234, 246, 250, 253, 253, 271, 272, 272, 274, 276, 298, 298, 326, 326, 333, 343, 343, 343, 345, 345, 350, 350, 354, 360, 371, 385, 385, 391, 398, 411, 411, 412, 412, 420, 420, 438, 464, 470, 470, 486, 486], "highest_longitudinal_frequency_at_gamma_cm-1": 503, "frequencies_at_zone_boundary_cm-1": {"A": [52, 52, 69, 69, 69, 69, 122, 122, 124, 124, 124, 124, 154, 154, 173, 173, 173, 173, 193, 193, 193, 193, 216, 216, 219, 219, 219, 219, 224, 224, 248, 248, 251, 251, 251, 251, 269, 269, 286, 286, 286, 286, 324, 324, 330, 330, 330, 330, 355, 355, 355, 355, 367, 367, 382, 382, 387, 387, 387, 387, 406, 406, 429, 429, 429, 429, 473, 473, 473, 473, 488, 488], "M": [61, 73, 78, 86, 94, 97, 107, 108, 120, 125, 135, 141, 148, 156, 158, 169, 171, 174, 179, 180, 182, 182, 198, 214, 214, 220, 223, 226, 227, 229, 233, 245, 246, 248, 250, 262, 262, 277, 283, 298, 300, 305, 310, 312, 324, 325, 329, 336, 338, 345, 353, 356, 364, 369, 373, 377, 378, 388, 402, 404, 409, 412, 421, 423, 430, 439, 452, 478, 479, 486, 490, 491], "L": [84, 84, 85, 85, 108, 108, 116, 116, 122, 122, 131, 131, 150, 150, 163, 163, 171, 171, 179, 179, 185, 185, 197, 197, 205, 205, 219, 219, 221, 221, 247, 247, 260, 260, 267, 267, 282, 282, 290, 290, 298, 298, 311, 311, 321, 321, 327, 327, 351, 351, 362, 362, 365, 365, 375, 375, 382, 382, 386, 386, 418, 418, 429, 429, 430, 430, 469, 469, 482, 482, 488, 488]}, "dispersion_cm-1": {"(ζ, 0, 0)": {"ζ = 0": [0, 0, 0, 25, 54, 91, 99, 99, 136, 143, 143, 144, 155, 158, 158, 168, 172, 174, 188, 200, 200, 203, 203, 203, 212, 224, 224, 224, 226, 228, 234, 246, 250, 253, 253, 253, 271, 272, 274, 276, 296, 298, 326, 326, 333, 343, 343, 343, 344, 345, 350, 350, 354, 359, 360, 371, 385, 391, 398, 401, 411, 411, 412, 420, 420, 438, 464, 470, 470, 486, 486, 503], "ζ = 1/4*": [44, 46, 54, 67, 84, 85, 101, 121, 127, 130, 131, 147, 151, 155, 156, 165, 168, 179, 184, 189, 191, 198, 199, 213, 214, 216, 218, 222, 227, 231, 232, 244, 244, 246, 254, 268, 271, 272, 276, 291, 300, 300, 320, 321, 327, 329, 334, 339, 339, 349, 351, 352, 361, 365, 371, 373, 383, 389, 392, 402, 408, 415, 420, 422, 424, 438, 462, 471, 472, 488, 489, 497], "ζ = 1/2": [61, 73, 78, 86, 94, 97, 107, 108, 120, 125, 135, 141, 148, 156, 158, 169, 171, 174, 179, 180, 182, 182, 198, 214, 214, 220, 223, 226, 227, 229, 233, 245, 246, 248, 250, 262, 262, 277, 283, 298, 300, 305, 310, 312, 324, 325, 329, 336, 338, 345, 353, 356, 364, 369, 373, 377, 378, 388, 402, 404, 409, 412, 421, 423, 430, 439, 452, 478, 479, 486, 490, 491]}, "(ζ, ζ, 0)": {"ζ = 0": [0, 0, 0, 25, 54, 91, 99, 99, 136, 143, 143, 144, 155, 158, 158, 168, 172, 174, 188, 200, 200, 203, 203, 203, 212, 224, 224, 224, 226, 228, 234, 246, 250, 253, 253, 253, 271, 272, 274, 276, 296, 298, 326, 326, 333, 343, 343, 343, 344, 345, 350, 350, 354, 359, 360, 371, 385, 391, 398, 401, 411, 411, 412, 420, 420, 438, 464, 470, 470, 486, 486, 503], "ζ = 1/3*": [63, 78, 78, 85, 85, 87, 111, 111, 121, 125, 125, 146, 152, 153, 164, 164, 171, 171, 173, 189, 189, 194, 209, 209, 218, 218, 220, 220, 228, 228, 233, 233, 236, 246, 258, 262, 262, 284, 289, 289, 305, 305, 311, 319, 319, 321, 329, 329, 343, 346, 346, 355, 362, 362, 379, 383, 383, 390, 390, 409, 411, 411, 425, 433, 433, 434, 467, 467, 470, 488, 488, 491], "ζ = 1/2": [61, 73, 78, 86, 94, 97, 107, 108, 120, 125, 135, 141, 148, 156, 158, 169, 171, 174, 179, 180, 182, 182, 198, 214, 214, 220, 223, 226, 227, 229, 233, 245, 246, 248, 250, 262, 262, 277, 283, 298, 300, 305, 310, 312, 324, 325, 329, 336, 338, 345, 353, 356, 364, 369, 373, 377, 378, 388, 402, 404, 409, 412, 421, 423, 430, 439, 452, 478, 479, 486, 490, 491]}, "(0, 0, ζ)": {"ζ = 0": [0, 0, 0, 25, 55, 91, 99, 99, 136, 136, 143, 143, 155, 158, 158, 168, 168, 172, 188, 188, 200, 200, 203, 212, 212, 224, 224, 224, 228, 228, 229, 246, 250, 253, 253, 271, 271, 272, 272, 276, 298, 298, 321, 326, 326, 333, 343, 343, 345, 345, 350, 350, 354, 354, 360, 385, 385, 391, 398, 411, 411, 412, 412, 420, 420, 438, 464, 470, 470, 486, 486, 503], "ζ = 1/4*": [37, 37, 41, 55, 82, 92, 92, 102, 131, 131, 134, 134, 150, 163, 163, 167, 167, 171, 187, 187, 208, 208, 209, 213, 213, 217, 217, 224, 224, 239, 239, 240, 242, 257, 257, 264, 270, 272, 273, 273, 296, 296, 322, 327, 327, 329, 336, 336, 350, 350, 353, 353, 358, 365, 366, 383, 383, 391, 394, 400, 400, 418, 418, 429, 429, 429, 469, 469, 472, 482, 482, 500], "ζ = 1/2": [52, 52, 69, 69, 69, 69, 122, 122, 124, 124, 124, 124, 154, 154, 173, 173, 173, 173, 193, 193, 193, 193, 216, 216, 219, 219, 219, 219, 224, 224, 248, 248, 251, 251, 251, 251, 269, 269, 286, 286, 286, 286, 324, 324, 330, 330, 330, 330, 355, 355, 355, 355, 367, 367, 382, 382, 387, 387, 387, 387, 406, 406, 429, 429, 429, 429, 473, 473, 473, 473, 488, 488]}}, "density_of_states": {"bin_width_cm-1": 40, "percent_of_modes": [0, 4, 7, 9, 12, 11, 9, 9, 11, 11, 9, 4, 4]}, "mean_frequency_cm-1": 273, "mean_frequency_by_element_cm-1": {"Y": 184, "F": 303}, "debye_temperature_of_the_mean_frequency_K": 525, "widest_gap_cm-1": 13, "branch_groups": [{"branches": 66, "range_cm-1": [0, 439], "kinetic_energy_percent": {"F": 73, "Y": 27}}, {"branches": 6, "range_cm-1": [452, 503], "kinetic_energy_percent": {"F": 93}}], "zero_point_energy_meV_per_atom": 50.9, "vibrational_free_energy_meV_per_atom": {"50 K": 51, "100 K": 49, "200 K": 38, "298 K": 19, "600 K": -81, "1000 K": -270}, "vibrational_entropy_J_per_K_mol_atoms": {"50 K": 1.3, "100 K": 5.5, "200 K": 15.1, "298 K": 23.0, "600 K": 39.0, "1000 K": 51.4}, "isochoric_heat_capacity_J_per_K_mol_atoms": {"50 K": 3.2, "100 K": 9.6, "200 K": 17.9, "298 K": 21.2, "600 K": 23.9, "1000 K": 24.6}, "isochoric_specific_heat_at_298_K_J_per_g_K": 0.582, "mean_on_site_force_constant_N_per_m": {"Y": 219, "F": 117}, "rms_displacement_along_one_axis_at_298_K_Å": {"Y": 0.071, "F": 0.102}, "rms_displacement_along_one_axis_at_0_K_Å": {"Y": 0.036, "F": 0.061}, "rms_displacement_by_axis_at_298_K_Å": {"Y": {"c": 0.067, "perpendicular to c": 0.073}, "F": {"c": 0.101, "perpendicular to c": 0.102}}}, "measured": ["Measured on YF3 (orthorhombic, Pnma): heat capacity 23.806 J/(K·mol of atoms) (298 K).", "Measured on YF3 (Pnma): heat capacity 95.2 J/(mol K).", "Measured on YF3 (Pnma): heat capacity 86.9 J/(mol K) (298 K).", "Measured on YF3 (Pnma): highest zone-centre phonon 514 cm⁻¹ (295 K, polarized Raman).", "Measured on YF3 (Pnma): standard entropy 88.72 J/(mol K) (298.15 K, calorimetric value).", "Measured on YF3 (Pnma): standard entropy 88.7 J/(mol K) (298 K)."], "structure": {"cell": {"a": 6.765, "c": 6.95}, "sites": [["Y", "6f", 0.3458, 0, 0.25], ["F", "2a", 0, 0, 0.25], ["F", "4d", "1/3", "2/3", 0.1822], ["F", "12g", 0.0675, 0.3742, 0.9211]], "relaxed_in": "r²SCAN", "starting_structure": "a calculated one from the Materials Project"}, "ground_state": {"method": "r²SCAN", "program": "dft", "energy_above_hull_meV_per_atom": 27, "magnetic_order": "none"}, "notes_on_the_results": {"notes": ["The zone's boundary is listed only where a wave doubles the cell. The softest mode there has 90% of its kinetic energy on F. F moves furthest.", "The remaining notes are on the crystal's structure and ground state.", "The crystal lies 27 meV per atom above another structure of this formula, a measured one (COD 4124705) in space group Pnma."]}, "run_times": {"this_property": ["r²SCAN single point (24 atoms, 48 k-points): 11 s on 4 vCPUs (AMD EPYC).", "r²SCAN single point, 58 runs: from 7 s (24 atoms, 48 k-points) to 24 s (48 atoms, 24 k-points) on 16 vCPUs (AMD EPYC), summing to 17 min.", "r²SCAN DFPT permittivity and Born charges with their ground state (24 atoms, 48 k-points, further k-points of its own for the field's response): 10 s on 16 vCPUs (AMD EPYC).", "phonopy, phonon spectrum and thermal properties from given force constants (24 atoms): 9 s on 4 vCPUs (AMD EPYC).", "phonopy, phonon density of states from given force constants (24 atoms): 4 s on 4 vCPUs (AMD EPYC).", "phonopy, phonon dispersion from given force constants (24 atoms): 2 s on 4 vCPUs (AMD EPYC).", "Together these used 4.5 vCPU-hours."]}}